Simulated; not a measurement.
{"material": "Li(110) on TiSi₂(010) (C49 structure)", "family": "metal films on ceramics with which they would react", "design": {"metal": "Li(110)", "substrate": "C49-TiSi2(010)"}, "interface": "Li(110) on TiSi₂(010) (C49 structure)", "metal_structure": "bcc", "model": "A clean film on a clean face, at 0 K. It is strained to a common cell with at least six of its atoms to a layer, and never to a smaller one or a multiple of that, even where the two lattices match, so it usually meets the face at many different sites. The work of adhesion is the work to part them, or twice the metal's surface energy if that is less. The contact angle follows from it by the Young–Dupré equation.", "method": "r²SCAN+rVV10 with PAW at 450 eV, in the DFT code. The learned potential PET-MAD searched for the face's reconstruction and the film's placing, and DFT relaxed the lowest that it found, with the ceramic's lower half held and the film's outer layers rigid. There is no dipole correction. Each material's crystal and surface energy, and an insulator's band edges, were calculated once beforehand, and aren't among this design's timed runs.", "check_against_measurements": {"summary": "This method failed its check. On 45 pairs that would react, changes in the work of adhesion were 1.3 J/m² from those of liquid drops, mostly read at second hand, where 0.45 was allowed and predicting none gives 0.94. Under half of the large changes had the right sign. The drops' works were divided by 0.78, for temperature. A real drop lies on the products of its reaction, while this film lies on the unreacted crystal. The angle was not scored, and the height and any barrier are unchecked.", "properties": {}}, "work_of_adhesion_J_per_m2": 1.1, "work_to_part_J_per_m2": 1.79, "work_to_part_before_sides_relax_J_per_m2": 1.99, "work_to_part_by_PET_MAD_J_per_m2": 1.69, "given_back_as_sides_relax_J_per_m2": {"film": 0.08, "ceramic": 0.12}, "contact_angle_degrees": 0, "metal_surface_energy_J_per_m2": 0.55, "ceramic_surface_energy_mean_of_both_faces_J_per_m2": 2.02, "first_layer_above_highest_ceramic_atom_angstrom": 1.98, "first_layer_to_nearest_ceramic_atom": {"Li–Si": {"least_angstrom": 2.54, "mean_angstrom": 2.57, "film_atoms": 6, "film_atoms_near_the_least": 6, "near_means_within_angstrom": 0.35}, "Li–Ti": {"least_angstrom": 3.0, "mean_angstrom": 3.08, "film_atoms": 6, "film_atoms_near_the_least": 6, "near_means_within_angstrom": 0.35}}, "in_the_top_angstrom_of_a_cell_of_the_bare_face": "1 Si and 1 Ti", "area_angstrom2": 50.2, "film_principal_strains": [0.0201, -0.0393], "angle_as_laid_between_film_shortest_in_plane_bond_and_face_shortest_repeat_degrees": 11.4, "k_mesh": [5, 3, 1], "crystals": ["TiSi₂ is indexed in Cmcm, with a = 3.521 Å, b = 13.469 Å, c = 3.562 Å, as DFT relaxed it. It started from the Materials Project's entry mp-1077503, which PET-MAD relaxed first."], "structure_relaxed_by_PET_MAD": {"cell_angstrom": [[3.521, 3.562, 0.0], [-7.043, 7.125, 0.0], [0.0, 0.0, 32.407]], "elements": ["Si", "Si", "Si", "Si", "Ti", "Ti", "Ti", "Ti", "Si", "Si", "Si", "Si", "Si", "Si", "Si", "Si", "Ti", "Ti", "Ti", "Ti", "Si", "Si", "Si", "Si", "Si", "Si", "Si", "Si", "Ti", "Ti", "Ti", "Ti", "Si", "Si", "Si", "Si", "Si", "Si", "Si", "Si", "Ti", "Ti", "Ti", "Ti", "Si", "Si", "Si", "Si", "Li", "Li", "Li", "Li", "Li", "Li", "Li", "Li", "Li", "Li", "Li", "Li", "Li", "Li", "Li", "Li", "Li", "Li", "Li", "Li", "Li", "Li", "Li", "Li"], "positions_angstrom": [[-3.527, 4.448, 5.5], [-3.527, 8.01, 5.5], [-0.005, 0.886, 5.5], [-0.005, 4.448, 5.5], [-1.765, 6.23, 5.985], [-5.286, 6.23, 5.985], [1.756, 2.667, 5.985], [-1.765, 2.667, 5.985], [-1.764, 4.451, 7.952], [-1.764, 8.013, 7.952], [-5.285, 8.013, 7.952], [1.758, 4.451, 7.952], [-3.524, 6.232, 7.958], [-3.524, 9.795, 7.958], [-0.003, 2.67, 7.958], [-0.003, 6.232, 7.958], [-3.522, 4.452, 9.954], [-3.522, 8.015, 9.954], [-0.001, 0.89, 9.954], [-0.001, 4.452, 9.954], [-1.761, 6.234, 10.545], [-5.282, 6.234, 10.545], [1.761, 2.672, 10.545], [-1.761, 2.672, 10.545], [-1.76, 4.452, 12.136], [-1.759, 8.014, 12.136], [-5.283, 8.014, 12.136], [1.761, 4.45, 12.136], [-3.52, 6.233, 12.734], [-3.521, 9.793, 12.73], [-0.001, 2.669, 12.735], [0.002, 6.231, 12.729], [-3.517, 4.453, 14.721], [-3.514, 8.02, 14.73], [-0.002, 0.885, 14.725], [-0.004, 4.449, 14.726], [-1.758, 6.236, 14.743], [-5.277, 6.239, 14.748], [1.759, 2.667, 14.742], [-1.766, 2.665, 14.75], [-1.769, 4.455, 16.702], [-1.742, 8.013, 16.7], [-5.286, 8.019, 16.706], [1.755, 4.429, 16.704], [-3.539, 6.233, 17.3], [-3.523, 9.769, 17.407], [-0.01, 2.68, 17.284], [0.025, 6.236, 17.432], [-2.956, 7.666, 19.372], [-2.038, 10.294, 19.415], [-5.294, 9.753, 19.353], [-4.914, 12.766, 19.406], [-7.531, 11.826, 19.405], [0.041, 8.038, 19.359], [-1.38, 6.506, 21.834], [-0.771, 9.494, 21.986], [-3.728, 8.909, 21.947], [-3.16, 11.866, 21.897], [-6.106, 11.234, 22.012], [-5.504, 14.203, 22.016], [-2.219, 7.981, 24.45], [-1.632, 10.95, 24.45], [-4.567, 10.356, 24.45], [-3.98, 13.325, 24.45], [-6.915, 12.731, 24.45], [0.715, 8.575, 24.45], [-1.046, 6.794, 26.907], [-0.459, 9.762, 26.907], [-3.393, 9.168, 26.907], [-2.806, 12.137, 26.907], [-5.741, 11.544, 26.907], [-5.154, 14.512, 26.907]]}, "structure_relaxed_by_DFT": {"cell_angstrom": [[3.521, 3.562, 0.0], [-7.043, 7.125, 0.0], [0.0, 0.0, 32.407]], "elements": ["Si", "Si", "Si", "Si", "Ti", "Ti", "Ti", "Ti", "Si", "Si", "Si", "Si", "Si", "Si", "Si", "Si", "Ti", "Ti", "Ti", "Ti", "Si", "Si", "Si", "Si", "Si", "Si", "Si", "Si", "Ti", "Ti", "Ti", "Ti", "Si", "Si", "Si", "Si", "Si", "Si", "Si", "Si", "Ti", "Ti", "Ti", "Ti", "Si", "Si", "Si", "Si", "Li", "Li", "Li", "Li", "Li", "Li", "Li", "Li", "Li", "Li", "Li", "Li", "Li", "Li", "Li", "Li", "Li", "Li", "Li", "Li", "Li", "Li", "Li", "Li"], "positions_angstrom": [[-3.527, 4.448, 5.5], [-3.527, 8.01, 5.5], [-0.005, 0.886, 5.5], [-0.005, 4.448, 5.5], [-1.765, 6.23, 5.985], [-5.286, 6.23, 5.985], [1.756, 2.667, 5.985], [-1.765, 2.667, 5.985], [-1.764, 4.451, 7.952], [-1.764, 8.013, 7.952], [-5.285, 8.013, 7.952], [1.758, 4.451, 7.952], [-3.524, 6.232, 7.958], [-3.524, 9.795, 7.958], [-0.003, 2.67, 7.958], [-0.003, 6.232, 7.958], [-3.522, 4.452, 9.954], [-3.522, 8.015, 9.954], [-0.001, 0.89, 9.954], [-0.001, 4.452, 9.954], [-1.761, 6.234, 10.545], [-5.282, 6.234, 10.545], [1.761, 2.672, 10.545], [-1.761, 2.672, 10.545], [-1.759, 4.455, 12.138], [-1.762, 8.015, 12.137], [-5.283, 8.016, 12.136], [1.762, 4.455, 12.137], [-3.523, 6.236, 12.691], [-3.523, 9.797, 12.69], [0.002, 2.676, 12.692], [0.003, 6.237, 12.692], [-3.517, 4.456, 14.714], [-3.518, 8.019, 14.716], [0.002, 0.892, 14.708], [0.002, 4.457, 14.717], [-1.757, 6.239, 14.716], [-5.278, 6.238, 14.72], [1.762, 2.674, 14.719], [-1.758, 2.675, 14.724], [-1.762, 4.475, 16.654], [-1.749, 8.007, 16.652], [-5.294, 8.027, 16.654], [1.781, 4.452, 16.655], [-3.554, 6.224, 17.339], [-3.53, 9.764, 17.368], [0.023, 2.716, 17.347], [0.042, 6.258, 17.388], [-2.97, 7.639, 19.373], [-2.059, 10.275, 19.369], [-5.254, 9.786, 19.358], [-4.909, 12.83, 19.378], [-7.498, 11.875, 19.368], [0.047, 8.033, 19.349], [-1.364, 6.492, 21.814], [-0.765, 9.496, 21.935], [-3.713, 8.915, 21.936], [-3.164, 11.869, 21.824], [-6.104, 11.237, 21.947], [-5.507, 14.204, 21.94], [-2.25, 7.98, 24.404], [-1.663, 10.948, 24.404], [-4.598, 10.354, 24.404], [-4.011, 13.323, 24.404], [-6.946, 12.729, 24.404], [0.684, 8.573, 24.404], [-1.076, 6.792, 26.861], [-0.49, 9.761, 26.861], [-3.424, 9.167, 26.861], [-2.837, 12.136, 26.861], [-5.772, 11.542, 26.861], [-5.185, 14.51, 26.861]]}, "work_of_adhesion_is_capped": "The calculated work to part is larger than the metal's own work of cohesion, so the work of adhesion is the latter. The work to part is the interface's, and a margin of under about 0.1 J/m² doesn't settle which would break first.", "notes_on_the_results": {"warnings": ["The ceramic's top, from which the height is taken, is at its highest Si, and 0.23 Å above the bare face's. Of the atoms in its outer 1 Å, 4 of 4 Si have risen by 0.19 to 0.26 Å. The rest have kept their heights within 0.1 Å.", "By PET-MAD's energies of known phases, these two would react, by 0.17 eV an atom. This is their contact before any new phase has grown."]}, "run_times": ["search of a film's placings with PET-MAD (72 atoms): 61 s on 16 vCPUs (AMD EPYC).", "r²SCAN+rVV10 relaxation of a slab, 5 runs (24 to 72 atoms): 48 to 203 s each on 16 vCPUs (Intel Xeon)."]}